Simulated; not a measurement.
{"formula": "ZnV2O6", "space_group": "Pbcn", "property": "doping limits", "method": {"name": "r²SCAN supercells of the charged native defects, at one k-point, corrected for their size, and set against HSE06's band edges", "program": "VASP 6.6.1, with our DFT code for the band edges and the permittivity, and pydefect 0.10.1 for the correction", "known_error": "Where two crystals' limits differed by 0.75 eV or more, the one with the lower value had reached the higher measured carrier density in 26 of 26 p-type pairs, mostly against three oxides, and 36 of 47 n-type ones, and in wide gaps the limits can be too hopeful by 0.7 eV or more."}, "notes": ["The limits are from vacancies of Zn, V and O; interstitial Zn, V and O; the antisites O on Zn, O on V, Zn on O, V on O, V on Zn and Zn on V. Net charges are in brackets, with any spin. With its electrons paired, each is taken at its usual charges, or, if it has none, at growing charges of both signs, up to one that is too great for it, and beyond 4 only as far as its ions' full charges lead. Unpaired electrons are tried where one of those states has a level for them. A listed state needn't be the defect's stable one anywhere in the gap, and at a high charge may include carriers that the host traps beside it. The supercell has 144 atoms, and its images lie 11.1 Å apart. There, at one mean-value k-point, away from Γ, VASP relaxed 120 defect structures with PBEsol, and then, with r²SCAN, each defect's best at each charge that it held. A relaxation stops, often at its first step in the second functional, once it is predicted to gain under 4 meV more in the first or 8 meV in the second, and that gain is counted. One that runs out of steps may have up to 50 meV left. The size correction (after Kumagai and Oba) uses a static permittivity of 22 to 34 by axis.", "A limit is the Fermi level at which the first of these native defects costs nothing, and says nothing of whether a dopant dissolves or is shallow.", "The remaining notes are on the crystal's structure and ground state.", "In our tests on thirteen oxides of pentavalent V, the gap in r²SCAN was from 13% narrower than the measured one to 30% wider, and more often wider."], "caution": "Some of these results are doubtful; see the notes after them.", "structure": {"cell": {"a": 13.515, "b": 5.589, "c": 4.778}, "sites": [["Zn", "4c", 0, 0.188, 0.25], ["V", "8d", 0.1627, 0.3158, 0.7464], ["O", "8d", 0.0837, 0.1247, 0.5988], ["O", "8d", 0.0984, 0.3997, 0.0516], ["O", "8d", 0.2467, 0.3644, 0.4046]], "relaxed_in": "r²SCAN", "starting_structure": "a calculated one from the Materials Cloud three-dimensional crystals database, as copied in the data set Massive Atomic Diversity"}, "values": {"host_band_gap_eV": 3.51, "p_type_limit_above_valence_band_eV": 1.93, "n_type_limit_below_conduction_band_eV": 0.51, "growth_for_these_limits": "the best for each doping"}, "ground_state": {"method": "r²SCAN", "program": "our DFT code", "energy_above_hull_meV_per_atom": 11, "magnetic_order": "none"}, "notes_on_the_results": {"notes": ["Aligned by the mean electrostatic potential, HSE06's valence-band top lies 0.64 eV below r²SCAN's, and its conduction-band bottom 0.45 eV above r²SCAN's, whose gap is 2.41 eV with the supercell's settings. HSE06 can make a gap this wide too narrow, and both limits too hopeful. In our tests the limits were up to 0.7 eV too hopeful in main-group oxides and nitrides, and the gaps fell shortest in salts, while those of titanates and a tantalate were about right. The chemical potentials are bounded by the crystal's competing phases, calculated in our DFT code with r²SCAN at 0 K, and by O₂ at 1000 K and 1 bar, with free energies from CODATA and the NIST-JANAF tables. Any lower form of its own formula is ignored. These energies put the crystal 11 meV per atom above its competing phases of other formulas, which is within the functional's error, so it is taken as level with them, which narrows the chemical potentials' range or fixes them.", "p-type limit: 1.93 eV, counted from the valence-band top into the gap. With the Fermi level there, V on Zn (3+) costs nothing. This is with chemical potentials, counted from the elements at 0 K, of −2.57 eV for Zn, −5.92 eV for V and −1.10 eV for O, in equilibrium with O₂ gas at 1000 K and 1 bar, solid Zn₂V₂O₇ from the Materials Project and solid V₂O₅ from our own calculations. The limit depends on how stable solid V₂O₅ really is, for which only a predicted structure was used.", "In that growth, with the Fermi level at the valence-band top, the formation energies, in the order in which the donors would pin it, are −5.80 eV for V on Zn (3+), −3.83 eV for V on Zn (2+, spin 1/2), −8.51 eV for interstitial V (5+), −6.50 eV for interstitial V (4+, spin 1/2), −11.18 eV for V on O (7+), −3.10 eV for the O vacancy (2+), −9.29 eV for V on O (6+, spin 1/2), −4.78 eV for Zn on O (4+), −5.73 eV for V on O (5+, spin 1), −2.15 eV for interstitial Zn (2+), −3.92 eV for V on O (4+, spin 3/2), −2.78 eV for interstitial Zn (3+, spin 1/2), −2.51 eV for Zn on O (3+, spin 1/2), −1.93 eV for V on O (3+, spin 2), −0.09 eV for the O vacancy (+, spin 1/2), 0.26 eV for Zn on O (2+), 0.62 eV for V on O (2+, spin 5/2), 0.97 eV for interstitial Zn (+, spin 1/2), 2.68 eV for O on Zn (2+), 3.24 eV for V on O (+, spin 1), 3.25 eV for Zn on O (+, spin 1/2) and 3.49 eV for O on Zn (+, spin 1/2). V on Zn (3+) has 6 O at 1.73 to 2.13 Å, where Zn had 6 O at 2.02 to 2.20 Å.", "n-type limit: 0.51 eV, counted from the conduction-band bottom into the gap. With the Fermi level there, the Zn vacancy (2−) costs nothing. This is with chemical potentials, counted from the elements at 0 K, of −2.27 eV for Zn, −5.16 eV for V and −1.40 eV for O, in equilibrium with solid Zn₂V₂O₇ from the Materials Project, solid V₂O₅ from our own calculations and solid V₆O₁₃ from the Materials Project. The limit depends on how stable solid V₂O₅ really is, for which only a predicted structure was used.", "In that growth, with the Fermi level at the conduction-band bottom, the formation energies, in the order in which the acceptors would pin it, are −1.02 eV for the Zn vacancy (2−), −0.13 eV for Zn on V (3−), 1.42 eV for the V vacancy (5−), 1.66 eV for the V vacancy (4−, spin 1/2), 1.24 eV for Zn on V (2−, spin 1/2), 3.86 eV for O on V (5−), 3.56 eV for O on V (4−, spin 1/2), 2.26 eV for interstitial O (2−), 2.85 eV for O on Zn (2−), 4.60 eV for O on V (3−), 5.29 eV for O on V (2−, spin 1/2), 3.49 eV for O on Zn (−, spin 1/2), 3.84 eV for interstitial O (−, spin 1/2), 5.39 eV for V on O (−, spin 1) and 7.35 eV for O on V (−). Where a defect costs more at a greater charge, by these energies it never takes that charge with the Fermi level in the gap. Around the Zn vacancy (2−), its 6 nearest O (at first 2.02 to 2.20 Å away) move about 0.1 Å outwards.", "O on Zn (4+), O on Zn (3+) and O on V (+) are left out, since each doesn't hold that charge here, and takes electrons from the valence band or from distant atoms. O on Zn (4−), O on Zn (3−), O on V (7−), O on V (6−), Zn on O (2−), Zn on O (−), V on O (3−) and V on O (2−) are left out, since each doesn't hold that charge here, and gives electrons to the conduction band or to distant atoms. Whether a defect holds a charge was tested only in PBEsol or r²SCAN, so a state that is left out might be held with the Fermi level between r²SCAN's band edge and HSE06's. A hole or an electron in a wide orbital that is made of a band's own states is taken to move with that band's edge from r²SCAN to HSE06. The formation energies above include that change, which is 0.45 eV for the O vacancy (+, spin 1/2), 0.45 eV for interstitial Zn (+, spin 1/2), 0.45 eV for Zn on O (+, spin 1/2) and 0.91 eV for V on O (−, spin 1).", "The remaining notes are on the crystal's structure and ground state.", "Another structure of this formula, one from the Materials Project in space group C2/m, lies 6 meV per atom below the crystal."]}, "run_times": {"this_property": ["Our DFT code, r²SCAN single point (36 atoms, 24 k-points): 17 s on 4 vCPUs (AMD EPYC).", "Our DFT code, HSE06 single point with band energies (36 atoms, 24 k-points, bands at 6 k-points): 4.4 min on 16 vCPUs (AMD EPYC).", "Our DFT code, r²SCAN single point with band energies (36 atoms, 64 k-points, bands at 4 k-points): 8 s on 16 vCPUs (AMD EPYC).", "Our DFT code, r²SCAN DFPT Γ-point phonons, permittivity and Born charges with their ground state (36 atoms, 40 k-points, further k-points of its own for the field's response): 1.8 min on 16 vCPUs (AMD EPYC).", "pydefect, finite-size charge corrections, 168 runs: 2 to 7 s each on 4 vCPUs, summing to 6.8 min.", "Its runs, timed or not, include those on the perfect crystal, and any on an element, but not those behind its hull of competing phases."]}}